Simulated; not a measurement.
{"formula": "Hf3GaCN", "space_group": "P-3m1", "property": "Bader charges", "method": {"name": "r²SCAN, with Bader's analysis of the density", "program": "our DFT code", "known_error": "In our tests on over 100 crystals, our DFT code's and VASP's mean charges of an element differed by 0.01 e in the median, and by about 0.3 e at most, in perchlorates, where our DFT code's match a calculation with all the electrons."}, "notes": ["Sites are numbered by element in the order of the structure's list, and are given only where an element's atoms differ by 0.05 e or more.", "A Bader charge is not an oxidation state: in a salt it's usually smaller, and in an alloy it also counts how the atoms share the space.", "Our own script averages the atoms' charges, and gives any maximum of the density on a bond between two like atoms of a non-metal or metalloid to those atoms.", "Electrons between the atoms, as in an electride, count as an atom's unless the density has a maximum there.", "The values leave out spin–orbit coupling."], "values": {"mean_charges_e": {"Hf": 1.77, "Ga": -1.12, "C": -2.17, "N": -2.01}, "charges_of_unlike_sites_e": {"Hf1": 2.06, "Hf2": 1.97, "Hf3": 1.56, "Hf4": 1.72}, "mean_basin_volumes_Å3": {"Hf": 12.8, "Ga": 22.9, "C": 13.6, "N": 12.2}}, "structure": {"cell": {"a": 3.253, "c": 19.041}, "sites": [["Hf", "1a", 0, 0, 0], ["Hf", "1b", 0, 0, 0.5], ["Hf", "2d", "1/3", "2/3", 0.1339], ["Hf", "2d", "1/3", "2/3", 0.365], ["Ga", "2c", 0, 0, 0.2478], ["C", "2d", "1/3", "2/3", 0.573], ["N", "2d", "1/3", "2/3", 0.933]], "relaxed_in": "r²SCAN", "starting_structure": "a calculated one from the Open Quantum Materials Database"}, "ground_state": {"method": "r²SCAN", "program": "our DFT code", "energy_above_hull_meV_per_atom": 66, "magnetic_order": "none"}, "run_times": {"this_property": ["Our DFT code, r²SCAN single point with Bader charges (12 atoms, 576 k-points): 53 s on 4 vCPUs (AMD EPYC)."]}}